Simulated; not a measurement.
{"formula": "Pd2SnGe", "space_group": "P2_1/m", "property": "orbital make-up of the electronic states", "method": {"name": "r²SCAN, with Löwdin's projections of the states", "program": "our DFT code", "known_error": "In our tests on 61 crystals, our DFT code and VASP agreed within 0.05 eV on a centre and 1 point on a share nine times in ten, but another choice of orbitals often changes a share by 10 to 60% of itself, and typically moves a centre by 0.1 eV, or by 0.3 for an early metal's d and 0.7 for a metal's p."}, "notes": ["Our DFT code projects the states on free atoms' orbitals, made orthogonal by Löwdin's method, and our own script averages over energy, so counts and shares are approximate.", "A shell's centre is the mean energy of the middle 80% of its filled states, over all its element's atoms, and its marks are the means around their 10% and 90% points. Its count includes its share of the bonds, so a formally empty shell has one too.", "Energies are from the Fermi level, and states are counted down to −12 eV, or −17 for Sn 5s, Sn 5p, Ge 4s and Ge 4p. A shell may have gaps between its marks, so its centre is a mean and needn't be a level. Weight in a distant band can pull a mark far out, and the centre too.", "Densities of states are of both spins, and are converged to about 5%, except beside narrow peaks and in dips. Those at the Fermi level are averaged over about 0.1 eV, so beside a steep edge they take in its tail.", "The rest of the states lies in shells that aren't named, such as most elements' outer s, or in no orbital, as between the atoms. Most metals' empty p shells aren't projected on, so their neighbours' counts and shares take in part of that weight.", "These states are calculated without spin–orbit coupling, which would split Sn 5p."], "values": {"filled_shells": {"Pd 4d": {"electrons_per_atom": 9.3, "centre_eV": -3.82, "lower_mark_eV": -5.5, "upper_mark_eV": -2.3}, "Sn 5s": {"electrons_per_atom": 1.4, "centre_eV": -7.73, "lower_mark_eV": -10.0, "upper_mark_eV": -2.1}, "Sn 5p": {"electrons_per_atom": 2.5, "centre_eV": -3.63, "lower_mark_eV": -7.3, "upper_mark_eV": -0.9}, "Ge 4s": {"electrons_per_atom": 1.5, "centre_eV": -8.79, "lower_mark_eV": -10.9, "upper_mark_eV": -2.3}, "Ge 4p": {"electrons_per_atom": 2.6, "centre_eV": -3.73, "lower_mark_eV": -6.7, "upper_mark_eV": -0.9}}, "states_at_the_fermi_level_per_eV_per_atom": 0.3, "mean_states_per_eV_per_atom_in_ranges_from_the_fermi_level": {"−1.5 to 0 eV": 0.36, "−0.3 to 0 eV": 0.26, "0 to 0.3 eV": 0.32, "0 to 1.5 eV": 0.35}, "shares_at_the_fermi_level_percent": {"Pd 4d": 30, "Ge 4p": 25, "Sn 5p": 24, "Ge 4s": 8, "Sn 5s": 7, "the rest": 6}, "states_at_the_fermi_level_per_eV_per_atom_of_its_element": {"Pd 4d": 0.18, "Sn 5s": 0.079, "Sn 5p": 0.28, "Ge 4s": 0.091, "Ge 4p": 0.3}}, "structure": {"cell": {"a": 5.958, "b": 3.739, "c": 6.428, "beta": 90.39}, "sites": [["Pd", "2e", 0.0032, 0.25, 0.2152], ["Pd", "2e", 0.4876, 0.25, 0.3221], ["Sn", "2e", 0.3042, 0.25, 0.9116], ["Ge", "2e", 0.8057, 0.25, 0.579]], "relaxed_in": "r²SCAN", "starting_structure": "a calculated one from the Open Quantum Materials Database"}, "ground_state": {"method": "r²SCAN", "program": "our DFT code", "energy_above_hull_meV_per_atom": 16, "magnetic_order": "none"}, "notes_on_the_results": {"notes": ["Within 1.5 eV of the Fermi level the density of states, per eV and atom and averaged over about 0.1 eV, is highest (0.53) at the lower end of that range. Within 1.5 eV of the Fermi level it is lowest (0.24) at −0.35 eV.", "The remaining notes are on the crystal's structure and ground state.", "Another structure of this formula, one from Alexandria in space group P2_1/c, lies 10 meV per atom below the crystal."]}, "run_times": {"this_property": ["Our DFT code, r²SCAN single point with density of states (8 atoms, 360 k-points, 1,980-point k-mesh for the density of states): 23 s on 16 vCPUs (AMD EPYC)."]}}